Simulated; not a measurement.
{"formula": "Rb4IBr3", "space_group": "Cmmm", "property": "orbital make-up of the electronic states", "method": {"name": "r²SCAN+rVV10, with Löwdin's projections of the states", "program": "our DFT code", "known_error": "In our tests on 61 crystals, our DFT code and VASP agreed within 0.05 eV on a centre and 1 point on a share nine times in ten, but another choice of orbitals often changes a share by 10 to 60% of itself, and typically moves a centre by 0.1 eV, or by 0.3 for an early metal's d and 0.7 for a metal's p."}, "notes": ["Our DFT code projects the states on free atoms' orbitals, made orthogonal by Löwdin's method, and our own script averages over energy, so counts and shares are approximate.", "A shell's centre is the mean energy of the middle 80% of its filled states, over all its element's atoms, and its marks are the means around their 10% and 90% points. Its count includes its share of the bonds, so a formally empty shell has one too.", "Energies are from the valence-band top, and states are counted down to −17 eV. A shell may have gaps between its marks, so its centre is a mean and needn't be a level. Weight in a distant band can pull a mark far out, and the centre too.", "The shares of the highest filled and the lowest empty state are means over any states that are degenerate with them. Those within 0.3 eV can differ, since a flatter band nearby can outweigh that state.", "These states are calculated without spin–orbit coupling, which would split Br 4p, I 5p and Rb 4p.", "The remaining notes are on the crystal's structure and ground state.", "The gap of a halide in r²SCAN+rVV10 is typically 25 to 35% too narrow, by our tests.", "With spin–orbit coupling a gap in r²SCAN+rVV10 is usually too narrow, so it needn't be nearer the real one than the gap without."], "caution": "Some of these results are doubtful; see the notes after them.", "structure": {"cell": {"a": 9.853, "b": 13.933, "c": 4.925}, "sites": [["Rb", "4g", 0.2379, 0, 0], ["Rb", "4j", 0, 0.2442, 0.5], ["I", "2c", 0.5, 0, 0.5], ["Br", "2d", 0, 0, 0.5], ["Br", "4e", 0.25, 0.25, 0]], "relaxed_in": "r²SCAN+rVV10", "starting_structure": "a calculated one from the Alexandria database"}, "values": {"filled_shells": {"Rb 4p": {"electrons_per_atom": 6.0, "centre_eV": -9.17, "lower_mark_eV": -9.3, "upper_mark_eV": -9.1}, "I 5p": {"electrons_per_atom": 5.7, "centre_eV": -0.33, "lower_mark_eV": -0.8, "upper_mark_eV": -0.1}, "Br 4p": {"electrons_per_atom": 5.8, "centre_eV": -0.8, "lower_mark_eV": -1.2, "upper_mark_eV": -0.5}}, "shares_within_0.3_eV_of_the_valence_band_top_percent": {"I 5p": 81, "Br 4p": 17, "the rest": 2}, "shares_within_0.3_eV_of_the_conduction_band_bottom_percent": {"Br 4p": 1, "I 5p": 1, "the rest": 98}, "shares_of_the_highest_filled_state_percent": {"I 5p": 91, "Br 4p": 8, "the rest": 1}, "shares_of_the_lowest_empty_state_percent": {"the rest": 100}}, "ground_state": {"method": "r²SCAN+rVV10", "program": "our DFT code", "energy_above_hull_meV_per_atom": 10, "magnetic_order": "none"}, "notes_on_the_results": {"notes": ["The highest energy at which Rb 4p holds most of the states is −8.95 eV, and the next band begins 7.55 eV above that.", "The rest of the states lies in shells that aren't named, such as most elements' outer s, or in no orbital, as between the atoms. At the conduction-band bottom it is so large that the named shells are a poor description. Most metals' empty p shells aren't projected on, so their neighbours' counts and shares take in part of that weight."]}, "run_times": {"this_property": ["Our DFT code, r²SCAN+rVV10 single point with density of states (8 atoms, 45 k-points, 539-point k-mesh for the density of states): 13 s on 16 vCPUs (Intel Xeon)."]}}